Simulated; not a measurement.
{"material": "amorphous Al₅₈Si₃₀Hf₁₂ oxide", "family": "amorphous high-κ oxides", "design": {"base": "Al", "second": "Hf", "second_percent": 12, "third": "Si", "third_percent": 30, "fourth": null, "fourth_percent": 0, "nitrogen": 0}, "nominal_atomic_percent": {"Al": 21.4, "Hf": 4.43, "O": 63.1, "Si": 11.07}, "method": "One cell of this glass, which learned potentials quenched from the melt and DFT then relaxed. One cell's values scatter about the glass's. Springs kept the hot anions from pairing. So fast a quench leaves more disorder than a real glass has, and the composition may really crystallise or unmix. VASP then calculated the cells in r²SCAN+rVV10 at one k-point, without spin. A cell counts as relaxed if no force is over 0.15 eV/Å. A learned potential proposes how the ions follow a strain or a field, and directions in which it slides are pinned. That can leave one cell's modulus a fifth too high. The moduli are Voigt's averages, an upper bound. Neighbours are counted within 1.32 times the cation's usual distance to its three nearest anions, and their means are over the cations. The mean bond length averages each kind of bond's median. The formation energy is from the elements' crystals and molecules, whose runs had their own cutoff and k-meshes, with no correction. The electrons' responses are plain r²SCAN's. The spectrum is of independent electrons on a finer mesh, with the empty bands raised by HSE06's shift. Tauc's line is fitted where α is 30,000 to 200,000 per cm, and no gap is given where it ends well below the cells' lowest transitions. The index is at 633 nm, from ε∞ in a finite field, with that spectrum's dispersion.", "check_against_measurements": {"summary": "Against measurements on dense films and bulk glasses of oxides and oxynitrides, this method's mean error, and its root-mean-square error in a change, were: density 1% low and 5% (45 cases); Young's modulus 18% low and 21% (29 cases); index 1% high and 3% (34 cases); dielectric constant κ 3% low and 37% (76 cases); Tauc gap 13% low and 23% (31 cases, and 1 with no value). Over amorphous materials of all sorts, they were 1% high and 2% for 50 bond lengths, and 1% high and 13% for 53 coordination numbers. No formation energy or thermal conductivity was compared.", "properties": {"density": {"bar": "met", "least_change_taken_as_resolved": "12%"}, "Young's modulus": {"bar": "missed, with an error in a change of 21% (23% among films), against a bar of 11% and 64% for predicting no change", "least_change_taken_as_resolved": "26%"}, "refractive index": {"bar": "missed, with an error in a change of 4.1% among films, against a bar of 3.5% and 19% for predicting no change", "least_change_taken_as_resolved": "7%"}, "dielectric constant κ": {"bar": "missed, with an error in a change of 37% (45% among films), against a bar of 15% and 90% for predicting no change", "least_change_taken_as_resolved": "57%"}, "Tauc gap": {"bar": "missed, with an error in a change of 23%, against a bar of 9% and 39% for predicting no change", "least_change_taken_as_resolved": "26%"}, "mean bond length": {"bar": "missed, with an error in a change of 2.7% among films, against a bar of 2% and 22% for predicting no change", "least_change_taken_as_resolved": "4%"}, "mean coordination number": {"bar": "missed, with an error in a change of 13% (15% among films), against a bar of 10% and 69% for predicting no change", "least_change_taken_as_resolved": "17%"}}}, "atoms_in_the_cell": {"Al": 22, "Hf": 5, "O": 65, "Si": 11}, "density_g_per_cm3": 3.749, "youngs_modulus_gpa": 125.37, "mean_coordination": 4.605, "mean_bond_length_angstrom": 1.824, "formation_energy_ev_per_atom": -3.183, "static_dielectric_constant": 8.016, "refractive_index": 1.665, "tauc_gap_ev": 6.025, "bulk_modulus_gpa": 87.466, "shear_modulus_gpa": 49.706, "electronic_dielectric_constant": 2.728, "hse06_gap_between_levels_at_gamma_ev": 5.836, "failures": [], "structure_from_the_learned_potential": {"cubic_cell_side_angstrom": 10.817, "positions_angstrom": {"Al": [[6.839, 0.475, 6.932], [4.458, 5.555, 1.54], [10.444, 6.521, 4.978], [2.12, 4.315, 9.998], [7.193, 10.416, 3.962], [8.732, 8.682, 5.423], [1.954, 1.303, 4.527], [2.822, 7.136, 4.988], [8.634, 3.292, 7.214], [10.166, 9.942, 10.723], [4.772, 2.637, 5.795], [6.395, 1.032, 1.83], [4.12, 6.738, 10.067], [3.445, 1.001, 1.753], [5.382, 9.455, 8.744], [5.193, 3.832, 8.853], [7.653, 7.834, 10.216], [0.615, 9.542, 6.283], [0.047, 4.789, 7.773], [0.772, 2.695, 2.474], [7.644, 6.366, 6.381], [8.769, 8.766, 2.101]], "Hf": [[7.271, 1.432, 9.75], [2.277, 9.918, 9.773], [5.487, 9.145, 0.943], [1.673, 7.274, 7.805], [3.388, 10.75, 6.504]], "O": [[8.932, 9.047, 9.64], [7.825, 3.829, 2.917], [0.488, 0.377, 10.138], [6.711, 10.578, 8.524], [2.061, 8.334, 6.032], [10.456, 3.366, 6.692], [6.542, 0.047, 0.296], [5.275, 2.015, 9.339], [10.494, 8.4, 5.251], [4.793, 5.691, 8.711], [3.035, 0.762, 8.405], [3.262, 10.604, 4.349], [10.186, 4.837, 4.396], [1.725, 6.822, 1.599], [1.482, 9.122, 2.905], [3.511, 5.404, 2.973], [8.089, 6.364, 9.481], [2.865, 7.75, 9.399], [9.886, 9.855, 7.21], [3.398, 3.345, 9.215], [7.426, 10.206, 5.69], [4.909, 3.991, 7.021], [7.705, 1.871, 7.605], [8.246, 7.935, 7.218], [7.15, 2.375, 0.853], [5.999, 8.125, 9.703], [8.494, 4.555, 0.471], [6.083, 10.116, 2.659], [10.523, 2.058, 1.321], [1.239, 4.316, 2.191], [6.932, 3.865, 9.336], [5.226, 1.028, 6.426], [2.095, 1.53, 2.735], [1.605, 9.493, 7.994], [9.278, 10.199, 1.301], [0.862, 8.954, 0.296], [1.438, 5.318, 8.734], [5.943, 4.74, 1.282], [7.912, 4.758, 6.787], [1.328, 0.236, 5.809], [0.419, 2.425, 4.245], [9.226, 1.708, 9.884], [7.408, 1.278, 3.399], [4.497, 9.347, 7.27], [8.707, 2.719, 5.143], [3.624, 9.974, 1.827], [8.387, 9.197, 3.728], [10.67, 7.634, 8.516], [4.677, 7.229, 0.897], [7.402, 8.158, 1.106], [3.328, 6.172, 6.442], [3.135, 2.121, 5.539], [5.906, 6.528, 6.352], [10.145, 7.696, 2.103], [3.367, 5.253, 0.088], [4.284, 9.847, 10.108], [3.754, 8.068, 3.837], [8.595, 6.887, 5.013], [0.312, 6.054, 6.594], [4.879, 1.778, 2.12], [3.002, 1.18, 0.041], [6.059, 3.097, 4.761], [9.45, 4.239, 8.748], [1.429, 6.353, 4.145], [0.886, 3.069, 10.061]], "Si": [[9.45, 8.591, 8.113], [1.926, 5.648, 2.725], [10.699, 1.905, 10.555], [7.31, 3.916, 1.386], [8.244, 4.807, 9.705], [0.82, 8.148, 1.761], [7.444, 2.79, 4.076], [3.666, 1.757, 9.504], [10.224, 3.421, 5.05], [3.055, 9.395, 3.279], [4.764, 5.677, 7.021]]}}, "structure_relaxed_by_dft": {"cubic_cell_side_angstrom": 10.789, "positions_angstrom": {"Al": [[6.813, 0.459, 6.922], [4.457, 5.547, 1.536], [10.419, 6.507, 4.97], [2.134, 4.326, 9.98], [7.17, 10.388, 3.959], [8.686, 8.65, 5.399], [1.94, 1.305, 4.517], [2.816, 7.126, 4.975], [8.623, 3.267, 7.19], [10.133, 9.917, 10.691], [4.752, 2.611, 5.79], [6.39, 1.033, 1.824], [4.18, 6.76, 10.032], [3.437, 1.008, 1.747], [5.356, 9.417, 8.72], [5.188, 3.823, 8.832], [7.605, 7.806, 10.186], [0.586, 9.535, 6.292], [0.07, 4.773, 7.757], [0.762, 2.677, 2.459], [7.619, 6.34, 6.356], [8.737, 8.725, 2.089]], "Hf": [[7.253, 1.426, 9.722], [2.276, 9.896, 9.757], [5.46, 9.14, 0.961], [1.683, 7.268, 7.785], [3.346, 10.691, 6.493]], "O": [[8.886, 9.013, 9.627], [7.82, 3.82, 2.917], [0.49, 0.374, 10.105], [6.699, 10.523, 8.509], [2.063, 8.341, 6.007], [10.449, 3.358, 6.678], [6.531, 0.043, 0.299], [5.263, 2.0, 9.307], [10.451, 8.384, 5.269], [4.799, 5.678, 8.677], [3.017, 0.755, 8.38], [3.245, 10.576, 4.34], [10.169, 4.827, 4.378], [1.728, 6.796, 1.584], [1.463, 9.095, 2.892], [3.508, 5.376, 2.973], [8.057, 6.346, 9.448], [2.881, 7.745, 9.38], [9.839, 9.867, 7.22], [3.395, 3.346, 9.187], [7.409, 10.168, 5.682], [4.893, 3.971, 7.001], [7.676, 1.857, 7.584], [8.212, 7.916, 7.187], [7.149, 2.371, 0.849], [5.934, 8.054, 9.668], [8.508, 4.549, 0.471], [6.05, 10.103, 2.667], [10.48, 2.039, 1.313], [1.235, 4.297, 2.176], [6.923, 3.841, 9.322], [5.198, 1.002, 6.421], [2.086, 1.522, 2.724], [1.601, 9.487, 7.968], [9.251, 10.167, 1.304], [0.852, 8.923, 0.286], [1.449, 5.327, 8.72], [5.957, 4.754, 1.272], [7.902, 4.741, 6.779], [1.301, 0.245, 5.79], [0.415, 2.411, 4.227], [9.211, 1.709, 9.832], [7.4, 1.273, 3.394], [4.471, 9.295, 7.254], [8.688, 2.714, 5.146], [3.6, 9.957, 1.816], [8.348, 9.159, 3.709], [10.646, 7.641, 8.484], [4.665, 7.23, 0.924], [7.366, 8.136, 1.099], [3.306, 6.16, 6.429], [3.112, 2.126, 5.528], [5.885, 6.502, 6.303], [10.11, 7.653, 2.095], [3.396, 5.255, 0.079], [4.285, 9.847, 10.085], [3.749, 8.043, 3.817], [8.569, 6.856, 4.988], [0.33, 6.039, 6.577], [4.876, 1.784, 2.104], [2.989, 1.183, 0.044], [6.042, 3.077, 4.759], [9.442, 4.223, 8.723], [1.421, 6.351, 4.13], [0.902, 3.074, 10.044]], "Si": [[9.409, 8.584, 8.093], [1.922, 5.627, 2.719], [10.677, 1.907, 10.516], [7.316, 3.916, 1.38], [8.236, 4.789, 9.676], [0.811, 8.114, 1.746], [7.429, 2.783, 4.075], [3.651, 1.755, 9.473], [10.208, 3.414, 5.038], [3.035, 9.37, 3.269], [4.749, 5.654, 6.994]]}}, "run_times": ["melt and quench on the learned potential PET-MAD-S 1.6 (with VASP's single points, to correct its pressure), 6 runs (98 to 103 atoms): 6,064 to 7,390 s each on 4 vCPUs (AMD EPYC).", "r²SCAN+rVV10 relaxation in VASP, 6 runs (98 to 103 atoms): 224 to 762 s each on 16 vCPUs (AMD EPYC, Intel Xeon).", "r²SCAN response to a field in VASP, 4 runs (98 to 103 atoms): 603 to 1,647 s each on 16 vCPUs (AMD EPYC, Intel Xeon).", "r²SCAN+rVV10 force constants in VASP, 4 runs (98 to 103 atoms): 425 to 658 s each on 16 vCPUs (AMD EPYC).", "r²SCAN+rVV10 elastic constants in VASP, 6 runs (98 to 103 atoms): 649 to 2,058 s each on 16 vCPUs (AMD EPYC, Intel Xeon).", "HSE06 levels in VASP, 4 runs (98 to 103 atoms): 121 to 218 s each on 16 vCPUs (AMD EPYC, Intel Xeon).", "r²SCAN optical spectrum in VASP, 4 runs (98 to 103 atoms): 368 to 830 s each on 16 vCPUs (AMD EPYC, Intel Xeon).", "r²SCAN response to a field in VASP (again, by damped steps, as the Born charges had missed their sum rule) (98 atoms): 1,940 s on 16 vCPUs (AMD EPYC)."]}